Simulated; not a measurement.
{"formula": "Pb2NiPdO6", "space_group": "R3", "property": "effective masses", "method": {"name": "r²SCAN+U without spin–orbit coupling or phonons, as the bare bands' conductivity masses, averaged over each edge's carriers at 300 K", "program": "The DFT code and BoltzTraP2 26.3.1", "known_error": "We have no test on magnets, whose masses depend strongly on the functional and the U."}, "notes": ["A carrier's mass is the harmonic mean over directions.", "The distance to the next band is the least at one k-point, among the states within 0.1 eV of the edge.", "The masses are averaged over magnetic domains.", "Spin–orbit coupling on its heavy atoms can change the masses markedly.", "The moments are held in their order, which a real crystal may have lost at 300 K. Another order, even of nearly the same energy, can halve or double a heavy mass.", "These masses can depend strongly on the U, and with the same U two codes differed by a quarter in one of our tests. Real carriers in such a crystal may hop as small polarons, which are left out.", "The remaining notes are on the crystal's structure and ground state.", "In our tests on oxides of divalent Mn or Ni, the gap in r²SCAN with a U was mostly too narrow, by up to 1.8 eV.", "r²SCAN+U can choose the wrong magnetic order, or give one to a crystal that really has none."], "caution": "Some of these results are doubtful; see the notes after them.", "values": {"electron_mass_mₑ": 2.4, "electron_masses_by_direction_mₑ": {"in the ab plane": 2.0, "along c": 3.8}, "electron_density_of_states_mass_mₑ": 4.3, "effective_density_of_conduction_states_at_300_K_per_cm3": 2.2e+20, "distance_to_the_next_conduction_band_of_its_spin_eV": 0.08, "hole_mass_mₑ": 2.7, "hole_masses_by_direction_mₑ": {"in the ab plane": 2.2, "along c": 5.3}, "hole_density_of_states_mass_mₑ": 9.2, "effective_density_of_valence_states_at_300_K_per_cm3": 7e+20, "distance_to_the_next_valence_band_of_its_spin_eV": 0.01}, "structure": {"cell": {"a": 5.52, "c": 14.135}, "sites": [["Pb", "3a", 0, 0, 0], ["Pb", "3a", 0, 0, 0.4764], ["Ni", "3a", 0, 0, 0.2159], ["Pd", "3a", 0, 0, 0.7059], ["O", "9b", 0.0551, 0.7085, 0.2864], ["O", "9b", 0.0994, 0.3453, 0.7798]], "relaxed_in": "r²SCAN+U (U = 2.4 eV on Ni)", "starting_structure": "a calculated one from the Alexandria database"}, "ground_state": {"method": "r²SCAN+U", "program": "dft", "energy_above_hull_meV_per_atom": 84, "magnetic_order": "antiferromagnetic"}, "notes_on_the_results": {"notes": ["The gap of these bands, 0.46 eV, is well under HSE06's, 1.19, but HSE06 can overstate the gaps of such compounds, so either may be the nearer.", "The real crystal may be a metal, without these band edges.", "The magnetic cell is twice as large as the crystal's primitive cell. That folds the bands, so the next band can be the same one, brought from another wavevector.", "A check of the slopes at some points suggests that the interpolation makes the holes about 9% too heavy."]}, "run_times": {"this_property": ["r²SCAN+U single point with band energies, 6 runs (20 atoms, 200 k-points, spin-polarised): from 61 s (bands at 2 k-points) to 3.4 min (bands at 320 k-points) on 16 vCPUs (Intel Xeon), summing to 16 min.", "BoltzTraP2, band interpolation and Boltzmann transport (20 atoms, 10 bands, 660 irreducible k-points): 10 s on 4 vCPUs (AMD EPYC).", "Together these used 4.2 vCPU-hours."]}}